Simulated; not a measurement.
{"material": "amorphous Zn₅₇Sn₄₃ oxide", "nominal_atomic_percent": {"O": 58.85, "Sn": 17.7, "Zn": 23.46}, "how_its_cells_were_made": "The learned potential PET-MAD-S 1.6 cooled 6 melts of about 102 atoms (starting temperature 2900 to 3500 K) at 64 to 78 K/ps, with its pressure corrected to DFT's, to 45% of their starting temperature, and then to 300 K in a few ps. VASP, in r²SCAN+rVV10 without spin, then relaxed each glass's atoms and volume at 0 K. Springs kept the hot anions from pairing. So fast a quench leaves more disorder than a real glass has, and the composition may really crystallise or unmix.", "cell": "Number 6 of 6. One cell's values scatter about the glass's.", "atoms_in_the_cell": {"O": 60, "Sn": 18, "Zn": 24}, "structure": {"method": "A learned potential's quench, last relaxed in r²SCAN+rVV10 by our DFT code.", "cubic_cell_side_angstrom": 10.773, "positions_angstrom": {"O": [[1.25, 5.29, 4.14], [1.6, 1.09, 6.56], [3.33, 6.41, 7.84], [3.57, 10.58, 2.51], [8.82, 4.7, 9.91], [4.82, 2.57, 0.93], [8.37, 6.38, 1.6], [4.46, 10.61, 5.66], [5.11, 7.63, 6.5], [10.53, 4.03, 1.49], [1.34, 10.08, 3.76], [2.81, 4.01, 2.33], [10.03, 1.0, 1.78], [8.05, 3.21, 7.33], [1.91, 1.41, 1.15], [7.85, 2.77, 1.88], [6.31, 4.67, 0.03], [9.32, 1.37, 4.43], [5.4, 9.36, 8.62], [2.61, 8.23, 9.77], [7.01, 2.8, 4.64], [8.23, 10.23, 9.05], [9.87, 1.28, 7.27], [6.48, 2.26, 9.21], [4.96, 2.27, 6.79], [6.15, 4.93, 6.21], [2.42, 3.83, 6.62], [6.84, 6.87, 4.36], [1.15, 3.25, 9.18], [0.85, 6.33, 0.67], [6.2, 8.37, 2.38], [3.89, 6.47, 1.58], [0.76, 5.8, 8.71], [7.14, 0.51, 6.45], [3.96, 5.39, 4.66], [3.41, 4.97, 10.18], [2.29, 9.35, 7.41], [5.76, 5.07, 2.66], [4.23, 2.52, 4.08], [8.01, 10.28, 0.94], [0.14, 9.37, 0.91], [1.31, 7.02, 6.15], [1.21, 2.46, 4.02], [6.83, 6.32, 8.43], [6.42, 0.46, 3.42], [9.07, 6.33, 6.73], [5.33, 10.58, 0.26], [9.07, 4.64, 4.27], [10.39, 9.86, 5.83], [0.51, 0.31, 9.47], [8.7, 9.63, 3.59], [8.98, 1.83, 9.98], [3.39, 0.97, 9.04], [3.64, 8.0, 4.16], [5.94, 7.62, 10.55], [8.69, 7.81, 10.06], [10.37, 4.04, 6.43], [7.62, 8.62, 6.6], [10.61, 8.69, 8.39], [9.87, 7.25, 3.93]], "Sn": [[5.03, 6.91, 3.15], [8.83, 3.02, 5.43], [7.6, 3.1, 10.72], [7.45, 6.29, 10.42], [5.66, 1.39, 5.1], [8.06, 7.79, 3.06], [4.46, 4.51, 1.15], [10.47, 5.82, 5.28], [3.35, 6.88, 5.81], [8.27, 0.8, 2.7], [8.08, 1.29, 8.15], [9.78, 0.03, 0.01], [2.64, 3.78, 4.46], [2.45, 4.64, 8.46], [7.0, 6.68, 6.39], [6.72, 9.45, 10.25], [1.49, 7.63, 8.18], [0.5, 10.45, 7.53]], "Zn": [[10.76, 8.88, 4.18], [1.84, 1.63, 10.06], [10.34, 7.67, 0.34], [5.81, 4.29, 4.41], [0.08, 4.67, 10.43], [2.68, 6.86, 0.22], [5.37, 10.15, 2.14], [3.51, 9.8, 9.08], [6.08, 3.58, 7.53], [5.05, 7.31, 8.66], [1.2, 5.24, 2.22], [3.44, 1.18, 7.06], [3.22, 9.93, 4.31], [9.21, 4.8, 7.97], [8.5, 10.14, 5.56], [8.84, 4.52, 2.37], [4.87, 1.47, 10.14], [5.78, 9.56, 6.72], [0.57, 2.42, 2.16], [3.57, 1.77, 2.24], [1.64, 10.34, 1.81], [0.54, 0.81, 4.76], [0.69, 2.67, 7.27], [8.79, 8.29, 8.11]]}}, "density": {"method": "The volume that VASP's r²SCAN+rVV10 gave after the learned potential's quench.", "known_error": "It was 4% from the measured density (root mean square) in 45 oxide glasses and dense films.", "g_per_cm3": 6.2}, "thermal_conductivity": {"method": "Calculated by the harmonic theory of Allen and Feldman, in r²SCAN+rVV10 without spin, by our plane-wave PAW DFT code. That relaxed the cell's atoms again at its volume, to 0.003 eV/Å, and found its force constants by perturbation theory, at 500 eV and Γ. They were interpolated to 4×4×4 wavevectors, with the long-ranged forces of the Born charges. A mode's diffusivity sums its couplings to the others by the heat flux, and we gave that sum's delta function a Gaussian's standard deviation of 0.96 meV, which is four spacings of the lower half of the modes. The modes have Bose–Einstein statistics, and the structure is frozen at every temperature. Anharmonicity, the long free paths of sound waves, any electrons' heat and a film's interfaces are left out.", "known_error": "It usually reads low, and it failed its check on films. For about 55 bulk oxide glasses at room temperature, it gave a median 0.8 of the measured value, and 0.65 to 1.1 for eight in ten. About a quarter of those were measured as diffusivities, which we multiplied by our own heat capacities. For 19 oxide and nitride films the median was 0.8 too, but that range was 0.5 to 1.6, and it predicted the changes between one laboratory's films no better than assuming none. In–Zn and In–Ga–Zn oxides read 0.45 to 0.75, and no oxide of Hf or Zr could be checked. Other temperatures are nearly unchecked, and the cold values can be much lower still, as Si₃N₄'s was at 100 K.", "at_300_k_w_per_m_k": 0.826, "along_x_y_and_z_at_300_k_w_per_m_k": [0.798, 0.822, 0.858], "by_temperature_w_per_m_k": {"100 K": 0.469, "150 K": 0.612, "200 K": 0.71, "250 K": 0.778, "300 K": 0.826, "400 K": 0.884, "500 K": 0.915, "600 K": 0.934}}, "dielectric_response": {"method": "Perturbation theory in r²SCAN+rVV10 by our DFT code, on a shifted 2×2×2 mesh, with the ions' part from the harmonic modes at Γ. One soft mode can dominate that part in a cell.", "known_error": "These weren't themselves checked against measurements. In 356 oxide cells both constants were a median 2% above those of a method in VASP, whose static constant erred by about 25% against measured oxides. That one was 1.6 to 1.8 times too high for five of nine films with much La or Zr, and only 0.4 to 0.6 of the four highest measured constants, those of Nb₂O₅, SrTa₂O₆, LaLuO₃ and a bismuth borate.", "electronic_dielectric_constant": 4.35, "static_dielectric_constant": 15.7, "mean_born_charges_e": {"O": -2.07, "Sn": 3.99, "Zn": 2.17}}, "run_times": ["r²SCAN+rVV10 relaxation, perturbation theory with a field and Allen–Feldman sums in our DFT code (102 atoms): 849 s on 16 vCPUs (AMD EPYC)."]}